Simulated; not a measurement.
{"formula": "Na3Ba2NpO6", "space_group": "C2/m", "property": "orbital make-up of the electronic states", "method": {"name": "r²SCAN+U (U = 1 eV on Np), with Löwdin's projections of the states", "program": "dft", "known_error": "We haven't tested it with a U on an f shell, and without a U another choice of orbitals often changes a share by 10 to 60% of itself, and typically moves a centre by 0.1 eV, or by 0.3 for an early metal's d and 0.7 for a metal's p."}, "notes": ["The DFT code projects the states on free atoms' orbitals, made orthogonal by Löwdin's method, and our own script averages over energy, so counts and shares are approximate.", "A shell's centre is the mean energy of the middle 80% of its filled states, over all its element's atoms, and its marks are the means around their 10% and 90% points. Its count includes its share of the bonds, so a formally empty shell has one too.", "What a shell has below the lowest energy that is counted, as in the 2s bands of N, O and F, is left out, so its count can be short.", "Energies are from the valence-band top, and states are counted down to −12 eV, or −17 for Ba 5p. A shell may have gaps between its marks, so its centre is a mean and needn't be a level. Weight in a distant band can pull a mark far out, and the centre too.", "The U lowers the filled states of the shell that it acts on and raises the empty ones, so these figures depend on its size.", "In reality the 5f states of Np are much changed by spin–orbit coupling and by correlation, which are left out, so their figures are only a rough guide.", "The shares of the highest filled and the lowest empty state are means over any states that are degenerate with them. Those within 0.3 eV can differ, since a flatter band nearby can outweigh that state.", "The rest of the states lies in shells that aren't named, such as most elements' outer s, or in no orbital, as between the atoms. Most metals' empty p shells aren't projected on, so their neighbours' counts and shares take in part of that weight.", "The empty d shell of Ba is projected on for the shares, and not for the counts.", "The d shells of Ba and Np are wide enough to take in part of the neighbours' states, so their weight in the filled states can be too high.", "These states are calculated without spin–orbit coupling, which would split Ba 5p.", "The remaining notes are on the crystal's structure and ground state.", "The ground state's moments on neptunium are the spins alone, without the orbital moments that spin–orbit coupling brings. The real moments on neptunium, and their order, may be quite different, or they may vanish.", "With spin–orbit coupling a gap in r²SCAN+U is usually too narrow, so it needn't be nearer the real one than the gap without.", "r²SCAN+U can choose the wrong magnetic order, or give one to a crystal that really has none."], "caution": "The crystal's structure or ground state is in some doubt; see the notes after the results.", "values": {"filled_shells": {"Ba 5p": {"electrons_per_atom": 5.9, "centre_eV": -12.11, "lower_mark_eV": -12.4, "upper_mark_eV": -10.9}, "Np 6d": {"electrons_per_atom": 1.7, "centre_eV": -3.69, "lower_mark_eV": -4.0, "upper_mark_eV": -3.1}, "Np 5f": {"electrons_per_atom": 3.6, "centre_eV": -1.68, "lower_mark_eV": -3.1, "upper_mark_eV": -0.1}, "O 2p": {"electrons_per_atom": 5.0, "centre_eV": -2.75, "lower_mark_eV": -3.8, "upper_mark_eV": -1.8}}, "shares_within_0.3_eV_of_the_valence_band_top_percent": {"Np 5f": 73, "O 2p": 23, "Ba 5d": 2, "the rest": 2}, "shares_within_0.3_eV_of_the_conduction_band_bottom_percent": {"Np 5f": 76, "O 2p": 13, "Ba 5d": 5, "the rest": 6}, "shares_of_the_highest_filled_state_percent": {"Np 5f": 69, "O 2p": 28, "Ba 5d": 2, "the rest": 2}, "shares_of_the_lowest_empty_state_percent": {"Np 5f": 62, "O 2p": 12, "Ba 5d": 10, "the rest": 16}, "other_spins_edge_below_the_valence_band_top_eV": 1.49, "other_spins_edge_above_the_conduction_band_bottom_eV": 0.69, "top_and_bottom_have_opposite_spins": false}, "structure": {"cell": {"a": 6.389, "b": 11.537, "c": 5.903, "beta": 109.73}, "sites": [["Na", "2a", 0, 0, 0], ["Na", "4g", 0, 0.3703, 0], ["Ba", "4h", 0, 0.1696, 0.5], ["Np", "2d", 0, 0.5, 0.5], ["O", "4i", 0.2748, 0, 0.7112], ["O", "8j", 0.2049, 0.3672, 0.724]], "relaxed_in": "r²SCAN+U (U = 1 eV on Np)", "starting_structure": "a calculated one from the Alexandria database"}, "ground_state": {"method": "r²SCAN+U", "program": "dft", "energy_above_hull_meV_per_atom": 46, "magnetic_order": "ferromagnetic", "kind_of_order_is_decided_in_this_method": false}, "notes_on_the_results": {"notes": ["The highest energy at which Ba 5p holds most of the states is −11.67 eV, and the next band begins 7.40 eV above that.", "The remaining notes are on the crystal's structure and ground state.", "The magnetic order is undecided, since the lowest states are too close to rank with confidence.", "The gap depends on the order: in r²SCAN+U and on the same k-points, another state, with opposed spins and no net moment, has a gap that is 0.19 eV wider.", "The electrons with a U may settle in several states, and this is the lowest that a search found in this cell."]}, "run_times": {"this_property": ["r²SCAN+U single point with density of states, 2 runs (12 atoms, 5×5×5 k-mesh, 1,210-point k-mesh for the density of states, spin-polarised): 81 s to 1.8 min each on 16 vCPUs (Intel Xeon).", "Of these, the runs added for the analysis of the shells (methods run: r²SCAN+U) used 22 vCPU-minutes.", "Of these, the runs added for the analysis of the band edges (methods run: r²SCAN+U) used 28 vCPU-minutes.", "A calculation may also rest on runs that weren't added for it."]}}